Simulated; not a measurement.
{"formula": "Mg2Ni2Ga", "space_group": "C2/c", "property": "orbital make-up of the electronic states", "method": {"name": "r²SCAN, with Löwdin's projections of the states", "program": "our DFT code", "known_error": "In our tests on 61 crystals, our DFT code and VASP agreed within 0.05 eV on a centre and 1 point on a share nine times in ten, but another choice of orbitals often changes a share by 10 to 60% of itself, and typically moves a centre by 0.1 eV, or by 0.3 for an early metal's d and 0.7 for a metal's p."}, "notes": ["Our DFT code projects the states on free atoms' orbitals, made orthogonal by Löwdin's method, and our own script averages over energy, so counts and shares are approximate.", "A shell's centre is the mean energy of the middle 80% of its filled states, over all its element's atoms, and its marks are the means around their 10% and 90% points. Its count includes its share of the bonds, so a formally empty shell has one too.", "Energies are from the Fermi level, and states are counted down to −12 eV, or −17 for Ga 4s and Ga 4p. A shell may have gaps between its marks, so its centre is a mean and needn't be a level. Weight in a distant band can pull a mark far out, and the centre too.", "Densities of states are of both spins, and are converged to about 5%, except beside narrow peaks and in dips. Those at the Fermi level are averaged over about 0.1 eV, so beside a steep edge they take in its tail.", "The rest of the states lies in shells that aren't named, such as most elements' outer s, or in no orbital, as between the atoms. Most metals' empty p shells aren't projected on, so their neighbours' counts and shares take in part of that weight."], "values": {"filled_shells": {"Ni 3d": {"electrons_per_atom": 9.0, "centre_eV": -1.76, "lower_mark_eV": -3.0, "upper_mark_eV": -0.8}, "Ga 4s": {"electrons_per_atom": 1.5, "centre_eV": -6.84, "lower_mark_eV": -8.8, "upper_mark_eV": -2.1}, "Ga 4p": {"electrons_per_atom": 3.1, "centre_eV": -3.34, "lower_mark_eV": -5.5, "upper_mark_eV": -0.7}}, "states_at_the_fermi_level_per_eV_per_atom": 0.33, "mean_states_per_eV_per_atom_in_ranges_from_the_fermi_level": {"−1.5 to 0 eV": 1.08, "−0.3 to 0 eV": 0.4, "0 to 0.3 eV": 0.33, "0 to 1.5 eV": 0.33}, "shares_at_the_fermi_level_percent": {"Ni 3d": 47, "Ga 4p": 29, "Ga 4s": 4, "the rest": 21}, "states_at_the_fermi_level_per_eV_per_atom_of_its_element": {"Ni 3d": 0.38, "Ga 4s": 0.058, "Ga 4p": 0.47}}, "structure": {"cell": {"a": 8.821, "b": 5.04, "c": 6.996, "beta": 104.02}, "sites": [["Mg", "8f", 0.1518, 0.1366, 0.1503], ["Ni", "8f", 0.1327, 0.3602, 0.501], ["Ga", "4e", 0, 0.6479, 0.25]], "relaxed_in": "r²SCAN", "starting_structure": "a calculated one from the Alexandria database"}, "ground_state": {"method": "r²SCAN", "program": "our DFT code", "energy_above_hull_meV_per_atom": 52, "magnetic_order": "none"}, "notes_on_the_results": {"notes": ["Within 1.5 eV of the Fermi level the density of states, per eV and atom and averaged over about 0.1 eV, is highest (2.42) at the lower end of that range. Within 1.5 eV of the Fermi level it is lowest (0.28) at +0.90 eV."]}, "run_times": {"this_property": ["Our DFT code, r²SCAN single point with density of states (10 atoms, 384 k-points, 2,250-point k-mesh for the density of states): 41 s on 16 vCPUs (AMD EPYC)."]}}